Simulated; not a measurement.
{"formula": "Pd3PtAg4", "space_group": "Immm", "property": "electric field gradients and quadrupole couplings", "method": {"name": "r²SCAN", "program": "dft", "known_error": "In our tests on 74 crystals, 83 quadrupole couplings of various elements lay typically 10% from the measured ones, and within 25% four times in five, though small ones can be far off."}, "notes": ["Spin–orbit coupling is left out, which can move the gradients at and beside Pt. In our tests it moved some heavy elements' by next to nothing, and Bi's in Bi₂Se₃ by over half."], "caution": "Some of these results are doubtful; see the notes after them.", "values": {"sites": null}, "structure": {"cell": {"a": 2.873, "b": 4.724, "c": 18.998}, "sites": [["Pd", "2a", 0, 0, 0], ["Pd", "4i", 0, 0, 0.2499], ["Pt", "2c", 0.5, 0.5, 0], ["Ag", "4j", 0.5, 0, 0.1255], ["Ag", "4j", 0.5, 0, 0.3742]], "relaxed_in": "r²SCAN", "starting_structure": "a calculated one from the Alexandria database"}, "ground_state": {"method": "r²SCAN", "program": "dft", "energy_above_hull_meV_per_atom": 48, "magnetic_order": "none"}, "notes_on_the_results": {"notes": ["The gradients are for atoms at rest. Vzz is the tensor's principal value of largest size, in 10²¹ V/m², and η its asymmetry. A site's number counts its element's sites in the structure's order. None is given as a value, since a gradient at Pt didn't settle.", "The gradient at Pt didn't settle, since its Vzz of about −3.04 changes by 0.83 on a coarser mesh of k-points.", "Vzz at other sites: Pd1 −2.22, Pd2 −1.93, Ag1 −3.17, Ag2 −4.21.", "At another element's site that isn't called unsure, a coarser mesh of k-points may change the gradient by up to a quarter, or by 0.04 × 10²¹ V/m² where it is small."]}, "run_times": {"this_property": ["r²SCAN single point with electric field gradients, 2 runs (8 atoms, 800 eV cutoff): 41 s (1,728 k-points) and 56 s (3,240 k-points) on 16 vCPUs (AMD EPYC)."]}}